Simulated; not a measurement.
{"formula": "Mg4Au3Ge", "space_group": "P4/mmm", "property": "optical response and colour of a metal", "method": {"name": "r²SCAN", "program": "dft", "known_error": "In our tests on 21 metals, its reflectance near 633 nm missed the measured one by 4 percentage points in the median, but by 19 to 28 in copper, TiN and AuAl₂, and in an earlier test by 38 in VN."}, "notes": ["The spectrum is that of independent particles, without local fields or spin–orbit coupling. The free electrons' damping isn't calculated, but taken as 0.1 eV. The transitions between bands are smeared by 0.1 eV, and their lifetimes, which would smooth peaks and dips, are left out.", "A reflectance is a flat surface's at normal incidence, and the colour is that of its mirror reflection in daylight. They and ε are means over polarisations. The film is free-standing and has that mean ε, and the sunlight is AM1.5G. The sphere is far smaller than the wavelength, and a value for a range is a mean over photon energy.", "r²SCAN puts the filled d bands of Au too high, so any transitions from them begin too low, in a true metal by some tenths of an eV.", "The lowest plasmon is taken as the first energy at which ε₁ rises through zero with an ε₂ under 2, or under 5 if that zero is sharp. The strongest peak of energy loss can lie far higher. Over 8 eV ε₁ often grazes zero, so the plasmon can be many eV wide, and another zero could have counted. Its energy hasn't been tested against measurement."], "values": {"unscreened_plasma_energy_of_free_electrons_eV": 8.32, "least_unscreened_plasma_energy_over_polarisations_eV": 7.26, "polarisation_of_plasmon_and_onset": "across c", "lowest_plasmon_eV": 9.77, "interband_onset_eV": null, "reflectance_percent": {"450 nm": 82, "550 nm": 88, "633 nm": 88, "650 nm": 88}, "permittivity_at_633_nm": {"ε1": -29, "ε2": 11}, "interband_ε2": {"0.5 eV": 82, "0.75 eV": 64, "1 eV": 33, "1.25 eV": 29, "1.5 eV": 21, "2 eV": 9.1, "3 eV": 3.2, "5 eV": 3.1}, "plasmonic_quality_−ε1/ε2_at_633_nm": 2.6, "colour_CIELAB": {"L*": 95, "a*": -1, "b*": 4, "C*": 4}, "sunlight_absorbed_by_an_opaque_piece_percent": 13, "daylight_through_a_10_nm_film_percent": 27, "width_of_hyperbolic_range_eV": 0.0, "absorption_of_a_small_sphere_in_water_um2_per_um3": {"400 to 700 nm": 9.9, "700 to 1350 nm": 1.4}, "mean_interband_ε2_from_800_to_2500_nm": 43}, "structure": {"cell": {"a": 3.239, "c": 13.634}, "sites": [["Mg", "2g", 0, 0, 0.1218], ["Mg", "2g", 0, 0, 0.3649], ["Au", "1c", 0.5, 0.5, 0], ["Au", "2h", 0.5, 0.5, 0.2431], ["Ge", "1d", 0.5, 0.5, 0.5]], "relaxed_in": "r²SCAN", "starting_structure": "a calculated one from the Alexandria database"}, "ground_state": {"method": "r²SCAN", "program": "dft", "energy_above_hull_meV_per_atom": 58, "magnetic_order": "none"}, "notes_on_the_results": {"notes": ["The free electrons' plasma energy is 8.32 eV (8.8 across c and 7.3 along c). The plasmon is given for light polarised across c, where the crystal conducts best. With the transitions between bands, the lowest plasmon lies at 9.77 eV, where that polarisation's ε₁ rises through zero and ε₂, with the free electrons' part, is 1.5.", "Up to 8 eV, the mean ε₂ of the transitions between bands has a local peak of 6.5 at 4.0 eV. For light polarised across c, the ε₂ of the transitions between bands is already over 1 at 0.3 eV, the lowest energy that is looked at, so no onset is given. A clear window, in which it stays under 1 just above the plasmon, is looked for only where the plasmon lies under 5 eV.", "At 633 nm, depending on the polarisation, it reflects 87% across c and 89% along c, a contrast of 2 points.", "Between 0.5 and 5 eV, a small sphere of it in water absorbs with its most prominent peak at 3.48 eV, where its cross-section for each volume is 85 μm² per μm³ and ε is −4.4 + 3.5i for the polarisation that absorbs most. By 5 eV that cross-section has risen further, to 158. The sphere's plasmon needs ε₁ near −3.5 and a small ε₂.", "From 6.61 eV to 6.78 eV, ε₁ is negative for one polarisation and positive for another. But to count as hyperbolic it has to be larger in size than ε₂ in both, and no such range is 0.05 eV wide. Within that stretch it comes nearest at 6.68 eV, where ε is −1.4 + 2.3i across c and 0.26 + 3.4i along c."]}, "run_times": {"this_property": ["r²SCAN single point with independent-particle optics (8 atoms, 392 k-points, 101 bands, k·p interpolation between the k-points): 61 s on 4 vCPUs (AMD EPYC)."]}}